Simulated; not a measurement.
{"formula": "Na3Sc2TiTe6", "space_group": "C2/m", "property": "band gap", "method": {"name": "HSE06, without phonons or spin–orbit coupling, but for the values that name the coupling", "program": "dft", "known_error": "In our tests on 44 magnetic insulators of 3d metals, HSE06 missed the measured gap, mostly an edge of absorption, by 0.7 eV on average, and was usually too wide."}, "notes": ["Whether the gap is direct is judged in the zone of the magnetic cell, which is twice as large as the crystal's primitive cell and folds its bands.", "HSE06 can hold up moments and open a false gap in a compound that is really a metal, as many with one d electron or a mixed valence are.", "That is with the moments along c, and is only an estimate, since a magnet's band edges may be other states in the two methods.", "The remaining notes are on the crystal's structure and ground state.", "r²SCAN+rVV10 can choose the wrong magnetic order, or give one to a crystal that really has none."], "caution": "The crystal's structure or ground state is in some doubt; see the notes after the results.", "structure": {"cell": {"a": 7.222, "b": 12.52, "c": 7.792, "beta": 107.95}, "sites": [["Na", "2a", 0, 0, 0], ["Na", "4g", 0, 0.3313, 0], ["Sc", "4h", 0, 0.1671, 0.5], ["Ti", "2d", 0, 0.5, 0.5], ["Te", "4i", 0.2471, 0, 0.7197], ["Te", "8j", 0.2373, 0.3367, 0.7208]], "relaxed_in": "r²SCAN+rVV10", "starting_structure": "a calculated one from the Alexandria database"}, "values": {"band_gap_eV": 1.21, "gap_type": "indirect", "least_direct_gap_eV": 1.27, "band_gap_with_spin_orbit_eV": 1.08}, "ground_state": {"method": "r²SCAN+rVV10", "program": "dft", "energy_above_hull_meV_per_atom": 9, "band_gap_eV": 0.51, "band_gap_with_spin_orbit_eV": 0.38, "magnetic_order": "antiferromagnetic", "kind_of_order_is_decided_in_this_method": false}, "notes_on_the_results": {"notes": ["The gap with spin–orbit coupling is HSE06's, less the 0.13 eV that the coupling takes from the gap in r²SCAN+rVV10 on this structure.", "The remaining notes are on the crystal's structure and ground state.", "The magnetic order is undecided, since the lowest states are too close to rank with confidence. The spins lie 7.2 Å or more apart and hardly couple, so they would be paramagnetic at all but the lowest temperatures.", "The gap depends on the order: in r²SCAN+rVV10 and on the same k-points, another state, with a net moment of 1.0 μB per formula unit, has a gap that is 0.11 eV narrower.", "In its magnetic order, a distortion shifts atoms by up to 0.02 Å, which is averaged out in the structure that is given.", "The ground state's band edges weren't searched for again with spin–orbit coupling, so its gap with that may be too wide."]}, "run_times": {"this_property": ["HSE06 single point with band energies (24 atoms, 12 k-points, bands at 10 k-points, spin-polarised): 4.5 min on 32 vCPUs (Intel Xeon)."]}}